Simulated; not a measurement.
{"formula": "Li3HoSb2", "space_group": "P-3m1", "property": "point defect", "of": {"defect": "C on Sb's site"}, "method": {"name": "HSE06 supercell at one k-point, with the atoms held where r²SCAN left them after a search in PBEsol, and corrected for its size", "program": "VASP 6.6.1, with our DFT code for the band gap and the permittivities, and pydefect 0.10.1 for the correction", "known_error": "Only two deep acceptors' levels were checked, which were 0.06 and 0.13 eV deeper than measured; those tests had no host whose gap r²SCAN closes."}, "notes": ["Charges from +1 to −1 were calculated, in a supercell of 54 atoms whose images lie 10.6 Å apart. There, at one mean-value k-point, away from Γ, VASP relaxed eight defect structures with PBEsol, and then, with r²SCAN, the best at each charge that the defect held. A relaxation stops, often at its first step in the second functional, once it is predicted to gain under 4 meV more in the first or 8 meV in the second, and that gain is counted. One that runs out of steps may have up to 50 meV left. The size correction (after Kumagai and Oba) uses a static permittivity of 24 to 27 by axis, from our DFT code's perturbation theory with r²SCAN. That functional gives this crystal next to no gap, so the permittivity is a rough one, from a coarse k-mesh that avoids the points of high symmetry.", "A shallow level's depth isn't the hybrid's own, since the model takes its mass and permittivity from the study in r²SCAN.", "The remaining notes are on the crystal's structure and ground state.", "Ho is calculated as trivalent, with its 4f electrons held in the core, so their moment and levels are left out. Its PAW file is pslibrary's, regenerated with an added f projector that was set by agreement with VASP.", "The ground state's values with spin–orbit coupling are our DFT code's without it, plus the changes that VASP finds in r²SCAN, since our DFT code can't add it with our PAW files that hold 4f electrons in the core."], "caution": "Some of these results are doubtful; see the notes after them.", "values": {"host_band_gap_eV": 0.14, "stable_charges": [0, -1], "transition_levels": [{"charges": "0/-1", "above_valence_band_eV": 0.0, "below_conduction_band_eV": 0.14, "kind": "shallow acceptor"}]}, "structure": {"cell": {"a": 4.519, "c": 7.15}, "sites": [["Li", "1a", 0, 0, 0], ["Li", "2d", "1/3", "2/3", 0.1478], ["Ho", "1b", 0, 0, 0.5], ["Sb", "2d", "1/3", "2/3", 0.7469]], "relaxed_in": "r²SCAN", "starting_structure": "a calculated one from the Materials Project"}, "ground_state": {"method": "r²SCAN", "program": "our DFT code", "energy_above_hull_meV_per_atom": 0, "magnetic_order_without_4f_moments": "none"}, "notes_on_the_results": {"notes": ["VASP then ran HSE06 on two of the defect's structures and on the perfect cell, with the atoms held. Those are the states that were stable in r²SCAN or might become so, and the hybrid hasn't tested any other charge. The valence-band top is the perfect cell's highest level, moved by r²SCAN's step from its k-point to the true top, and the gap of 0.1 eV is HSE06's by our DFT code. Spin–orbit coupling is left out, and may narrow that gap by up to a few tenths of an eV. The 4f electrons of Ho are held in the core, so any band edge, level or trapping that they would bring is left out.", "As the Fermi level rises through the gap, the defect's charge goes from 0 to −1. (0/−1) is shallow: no deeper state of its hole was found, and a hydrogen-like model with a calculated band mass of 0.23 free-electron masses binds it by under 0.01 eV. No positive state was found to be stable in the gap.", "Counting from the valence-band top, the study from r²SCAN's energies, in the same gap, has (0/−1) shallow, under 0.01 eV from the valence-band top by a hydrogen-like model.", "At a charge of −1, it has 3 Ho at 2.40 Å and 3 Li at 2.48 to 2.51 Å, where Sb had 7 Li at 2.72 to 3.18 Å and 3 Ho at 3.15 Å (of which 4 Li are now 3.61 to 3.83 Å away), and lies 0.6 Å off the site.", "In HSE06 some of the charge is in a band at a charge of 0, so that state is left out.", "These further numbers aren't settled. A state at a charge of 0 isn't counted, since some of the charge is in a band. If it is counted, then by HSE06's own states, at 0 and −1, (0/−1) lies 0.23 eV inside the valence band. The energy of so spread a hole depends on the cell. At its one k-point, the perfect crystal's highest filled level lies 0.38 eV below the valence-band top, and the hole gains up to 0.11 eV by exchange with itself.", "With so narrow a gap in r²SCAN the bands are far from parabolic, so the band mass is rough, and so is a shallow level's depth. Only the nearest neighbours are listed, so longer bonds may be left out.", "In r²SCAN the crystal's bands meet or nearly do, so its step to the valence-band top is rough.", "The remaining notes are on the crystal's structure and ground state.", "The ground state's bands, in r²SCAN, touch or overlap only slightly, and that functional can close a real gap."]}, "run_times": {"this_property": ["Our DFT code, r²SCAN single point, 2 runs (6 atoms): 8 s (100 k-points) and 14 s (384 k-points) on 4 vCPUs (Intel Xeon).", "Our DFT code, HSE06 single point with band energies (6 atoms, 144 k-points, bands at 3 k-points): 39 s on 16 vCPUs (Intel Xeon).", "Our DFT code, r²SCAN single point with band energies (6 atoms, 196 k-points, bands at 4 k-points): 10 s on 4 vCPUs (Intel Xeon).", "Our DFT code, r²SCAN DFPT permittivity and Born charges with their ground state (6 atoms, 75 k-points): 3.1 min on 4 vCPUs (Intel Xeon).", "Our DFT code, r²SCAN DFPT Γ-point phonons with their ground state (6 atoms, 75 k-points): 7.6 min on 4 vCPUs (Intel Xeon).", "pydefect, finite-size charge corrections, 8 runs: 2 s each on 4 vCPUs, summing to 16 s.", "Its runs, timed or not, include those on the perfect crystal, and the semilocal search for the defect's structures."]}}